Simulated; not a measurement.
{"formula": "LaCrO4F", "space_group": "C2/m", "property": "lattice thermal conductivity", "of": {"temperature_K": 300}, "method": {"name": "the phonons' Boltzmann equation by relaxation times, with three-phonon and isotope scattering, and wave-like tunnelling between branches, on forces from r²SCAN", "program": "The DFT code and phono3py 4.13, with our own scripts for the force constants", "known_error": "In our tests near 300 K, some in PBEsol, crystals that were too anharmonic for this method or had imaginary modes came out at 0.3 to 4 times the measured value."}, "notes": ["The crystal is taken as perfectly ordered, and any mixing of its elements on one kind of site, as in a solid solution, would usually lower the conductivity, and greatly if their masses differ widely.", "An element's sites are numbered in the order in which the structure lists them.", "Wavevectors q are in the reciprocal axes of the conventional cell.", "The remaining notes are on the crystal's structure and ground state.", "In a chromate or an alkali metal's vanadate, the gap in r²SCAN can be too wide, as four were by 15 to 23% in our tests."], "caution": "Some of these results are doubtful; see the notes after them.", "structure": {"cell": {"a": 9.656, "b": 7.538, "c": 6.864, "beta": 105.72}, "sites": [["La", "4i", 0.2074, 0, 0.1159], ["Cr", "4i", 0.3517, 0, 0.7281], ["O", "4i", 0.2624, 0, 0.4926], ["O", "4i", 0.4778, 0, 0.2511], ["O", "8j", 0.1924, 0.3269, 0.1502], ["F", "4i", 0.0183, 0, 0.8203]], "relaxed_in": "r²SCAN", "starting_structure": "a calculated one from the Alexandria database"}, "values": {"conductivity_W_per_m_K": null}, "ground_state": {"method": "r²SCAN", "program": "dft", "energy_above_hull_meV_per_atom": 11, "magnetic_order": "none"}, "notes_on_the_results": {"notes": ["The conductivity isn't settled, since the fitted force constants give imaginary phonons, among them one of 13i cm⁻¹ at q = (2/5, 0, 0) (in the Brillouin zone of C2/m), moving the atoms mostly along b, with 36% of its kinetic energy on La, 33% on O (15% on O3 and 13% on O2), 17% on F and 14% on Cr, so the crystal may be unstable at 0 K in this method, though the error from the fit or the k-points can be as large in a soft mode.", "With the imaginary modes simply left out, phono3py gives 1.3 W/(m K) at 300 K, as a mean over directions, with principal values from 1.2 to 1.4. That is by relaxation times and tunnelling, and without four-phonon scattering. It may be far off, and counts as no value. In our test in DFT, five real crystals with modes of up to 110i cm⁻¹ came out at 0.3 to 1.9 times their measured conductivities.", "A separate calculation of its harmonic spectrum, by frozen waves, found no imaginary mode at its own wavevectors."]}, "run_times": {"this_property": ["Drawing of randomly displaced supercells: 2 s on 4 vCPUs (AMD EPYC).", "r²SCAN single point, 56 runs: from 9 s (42 atoms, 12 k-points) to 19 s (70 atoms, 9 k-points) on 16 vCPUs, summing to 11 min.", "r²SCAN single point, 48 runs: from 10 s (56 atoms, 2 k-points) to 27 s (56 atoms, 4 k-points) on 4 vCPUs (AMD EPYC), summing to 17 min.", "r²SCAN DFPT permittivity and Born charges with their ground state (14 atoms, 60 k-points, further k-points of its own for the field's response): 14 s on 16 vCPUs (AMD EPYC).", "phono3py, harmonic phonons, after a fit of force constants to given forces (14 atoms, 630 q-points): 86 s on 16 vCPUs (AMD EPYC).", "phono3py, phonon Boltzmann transport by relaxation times with three-phonon scattering, after a fit of force constants to given forces (14 atoms, 630 q-points): 5.4 min on 16 vCPUs (AMD EPYC).", "Together these used 6.0 vCPU-hours."]}}